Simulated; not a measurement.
{"formula": "NdOCl", "space_group": "P4/nmm", "property": "band gap", "method": {"name": "HSE06, without phonons or spin–orbit coupling", "program": "our DFT code"}, "notes": ["Real 4f levels can lie within the gap, and absorb light below it.", "The remaining notes are on the crystal's structure and ground state.", "Nd is calculated as trivalent, with its 4f electrons held in the core, so their moment and levels are left out. Its PAW file is pslibrary's, regenerated with an added f projector that was set by agreement with VASP."], "structure": {"origin_choice": 2, "cell": {"a": 4.051, "c": 6.805}, "sites": [["Nd", "2c", 0.25, 0.25, 0.1739], ["O", "2a", 0.75, 0.25, 0], ["Cl", "2c", 0.25, 0.25, 0.6284]], "relaxed_in": "r²SCAN", "starting_structure": "a measured one from the Crystallography Open Database"}, "values": {"band_gap_eV": 6.06, "gap_type": "direct", "valence_top_at": "Γ", "conduction_bottom_at": "Γ", "least_direct_gap_eV": 6.06}, "measured": ["Measured on NdClO (P4/nmm): band gap 4.57 eV (nanostructure)."], "ground_state": {"method": "r²SCAN", "program": "our DFT code", "energy_above_hull_meV_per_atom": 0, "band_gap_eV": 5.19, "magnetic_order_without_4f_moments": "none"}, "notes_on_the_results": {"on_the_method": {"known_error": "In our tests on 19 crystals other than halides to which it gave over 6 eV, HSE06 missed the measured gap, mostly an edge of absorption, by 0.65 eV on average, and was usually too narrow."}}, "run_times": {"this_property": ["Our DFT code, HSE06 single point with band energies (6 atoms, 75 k-points, bands at 9 k-points): 49 s on 16 vCPUs (AMD EPYC)."]}}